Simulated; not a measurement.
{"material": "amorphous SiO₂/largely crystalline HfO₂ with an oxide layer of 75% Mo and 25% Dy", "family": "dipole layers between amorphous silica and largely crystalline hafnia", "design": {"dopant": "Mo", "codopant": "Dy", "share": 25}, "added_cations_1e14_per_cm2": {"Dy": 1.81, "Mo": 5.44}, "method": "Learned potentials made this structure. NEP89 quenched the two films, and PET-MAD relaxed them, and then, with every mass set to 25 u, melted the middle of the stack at 5000 K, held it at 3200 K for 4.5 ps, cooled it to 1400 K in 9 ps and then to 100 K, and relaxed it. r²SCAN in our DFT code at 500 eV (PAW, Γ point, dipole correction) then relaxed it for up to 12 steps, towards 0.12 eV/Å. Atoms tagged 0 stayed where the potentials put them, and those tagged 2 moved as one body. The undoped stacks' and crystalline oxides' values were calculated beforehand in our DFT code, with the same PAW files. A threshold shift is the vacuum step of a blank, which is the same stack with a layer of HfO₂, less this stack's. The learned potential is poor for open 4f shells, so it melted Y in place of Dy, and only the DFT relaxation tells the two apart. There Dy is trivalent, with its 4f electrons held in the core, so their levels are left out of the gap.", "check_against_measurements": "This method missed its check: for six elements, differences between mean shifts were 0.32 V off, where 0.25 was allowed and predicting no change gives 0.44. That supports a large change's direction, and not its size. The other quantities are unchecked. Measured with Dy alone, in other stacks: about −0.25 V from a 1 nm cap, of which an unknown share reached the interface (Van Elshocht et al., Journal of Vacuum Science and Technology B 27, 209, 2009). No measured shift was compared for Mo.", "limits": "There is no silicon channel, gate metal or fixed charge, and the layer was put at the interface by hand. The potentials have no explicit long-range electrostatics. PET-MAD's energies favour large dipoles more than r²SCAN's do, so it probably exaggerates differences between layers. The slab's free faces can set its gap. The melt's height is fixed by an assumed volume for each oxide, which the added thickness mostly repeats.", "note": "This is one small glass. Its step scatters from glass to glass by 0.6 to 1.2 V, depending on the layer, so only the mean of many is a prediction. A state's shares are as our DFT code divides it among the atoms, and another division would give other shares.", "caution": "Some of these results are doubtful; see the notes after them.", "zero_of_the_shifts": "The blank only adds HfO₂ to HfO₂, which should shift nothing, yet its vacuum step lies 0.26 ± 0.05 V from that of the stack with no layer, for an unknown cause. So the zero of these shifts is unsure by about that much, and those from the blank were mostly more negative than the measured ones. This layer's mean shift is negative from the blank and positive from the stack with no layer, so the calculation doesn't show which way it moves a threshold.", "threshold_shift_of_all_cells_V": {"mean": -0.153, "standard_error": 0.077, "cells": 123, "mean_from_the_stack_with_no_layer": 0.105}, "r2SCAN": {"vacuum_step_hafnia_less_silica_eV": -0.735, "slab_gap_eV": 0.209, "highest_filled_state_shares": {"O": 0.3, "Si": 0.0, "Hf": 0.04, "Mo": 0.66, "Dy": 0.0}, "lowest_empty_state_shares": {"O": 0.36, "Si": 0.01, "Hf": 0.0, "Mo": 0.61, "Dy": 0.01}, "threshold_shift_V": -1.651, "largest_force_left_eV_per_angstrom": 0.124, "dopants": {"Dy": {"effective_coordination_number": 5.15, "oxygen_bond_angstrom": 2.246, "share_of_its_oxygens_on_Si": 0.64, "share_of_its_oxygens_on_Hf": 0.0}, "Mo": {"effective_coordination_number": 3.96, "oxygen_bond_angstrom": 1.796, "share_of_its_oxygens_on_Si": 0.09, "share_of_its_oxygens_on_Hf": 0.43}}, "Si_O_Si_bridges": 44, "oxygens_on_one_Si": 8, "O_O_bonds": 1}, "structure_from_the_learned_potentials": {"cell_angstrom": [10.5, 10.5, 31.0], "elements": "O Si Si Si O O O Si O O O Si Si O Si O Si Si Si O Si O O Si O O O Si Si O O O O O Si O O Si O O Si O O O O Si O O Si O O O O Si O Si O O O Si Si O O Si O O O O O O O O Hf O O Hf O O O O Hf O O Hf Hf O Hf O O O Hf O Hf O O O O O Hf O Hf O O O Hf O O Hf O O Hf Hf O O Hf O O O O Hf Hf O O O O Hf O Hf O O Hf O O O Hf O O O Hf O Hf O O Hf Mo Mo O O O Dy Mo O O O O O O O O Mo O O O O Dy O Mo O O O Mo O O", "tags": "11100011111001000110111001011001110001011000001100101011000001110010000121212211121221122211111221212111221211112122221122111122221211222222112111111111111111111111111111111", "positions_angstrom": [[4.676, 3.197, 12.477], [3.393, 6.589, 11.657], [6.623, 7.099, 9.387], [1.159, 3.825, 6.194], [6.919, 7.622, 6.21], [6.469, 1.469, 6.431], [9.81, 4.439, 10.174], [8.162, 4.429, 10.384], [10.13, 8.387, 10.386], [7.602, 3.137, 9.577], [4.559, 10.121, 11.36], [8.874, 3.632, 6.52], [10.361, 4.846, 8.695], [3.822, 3.785, 10.069], [3.841, 4.795, 5.998], [1.033, 4.197, 7.781], [7.846, 0.888, 7.109], [0.278, 1.609, 12.555], [4.24, 0.412, 9.967], [4.77, 3.497, 5.599], [7.928, 2.572, 12.551], [0.292, 1.468, 10.894], [0.964, 8.184, 12.71], [8.081, 8.376, 7.094], [1.217, 0.791, 8.431], [7.796, 4.074, 11.93], [1.856, 8.238, 7.612], [7.128, 1.625, 9.868], [1.431, 0.717, 10.056], [8.982, 2.022, 6.813], [10.392, 9.069, 9.063], [4.038, 7.832, 12.504], [5.944, 8.03, 10.546], [7.063, 2.412, 13.916], [2.26, 1.358, 7.328], [3.602, 4.779, 7.597], [3.718, 9.927, 8.821], [1.134, 8.334, 11.111], [2.317, 4.683, 5.406], [9.458, 2.391, 12.987], [4.107, 4.353, 11.559], [7.567, 8.204, 8.653], [1.594, 2.268, 6.179], [10.159, 4.002, 5.568], [4.715, 6.122, 5.676], [6.066, 3.047, 6.482], [2.25, 7.227, 10.681], [7.506, 1.421, 11.446], [0.318, 7.854, 8.087], [0.245, 6.421, 8.861], [1.726, 9.772, 10.732], [8.157, 9.908, 6.552], [2.693, 9.943, 13.869], [4.162, 3.597, 8.539], [0.148, 0.104, 13.19], [5.316, 8.722, 11.844], [7.372, 3.883, 5.958], [3.384, 2.216, 8.14], [7.768, 0.681, 8.694], [3.17, 9.232, 7.445], [5.41, 7.195, 6.686], [1.644, 2.25, 13.034], [7.469, 5.839, 9.971], [1.153, 9.465, 13.701], [5.585, 6.609, 8.201], [2.811, 0.039, 6.552], [2.946, 1.313, 10.485], [9.612, 7.793, 6.966], [8.996, 4.578, 7.842], [4.389, 8.449, 6.754], [5.712, 3.369, 8.054], [9.604, 8.816, 21.748], [4.204, 0.017, 25.166], [9.516, 4.97, 21.182], [5.676, 0.018, 23.781], [3.199, 0.041, 21.47], [2.911, 8.775, 25.538], [8.196, 7.016, 23.586], [7.355, 0.682, 19.628], [7.059, 8.976, 21.783], [2.079, 1.92, 18.657], [8.199, 3.517, 23.588], [4.788, 10.424, 20.002], [4.204, 3.518, 25.168], [6.788, 5.27, 24.072], [4.354, 1.906, 21.614], [0.688, 5.421, 20.064], [5.671, 7.019, 23.779], [0.105, 1.767, 25.589], [0.104, 8.769, 25.591], [5.594, 1.773, 20.064], [7.054, 5.282, 21.92], [8.172, 3.449, 21.503], [7.028, 1.687, 21.966], [1.794, 5.265, 21.907], [2.95, 0.018, 23.58], [5.352, 8.766, 25.594], [1.823, 8.843, 21.905], [9.456, 3.517, 25.169], [4.643, 7.053, 19.886], [1.537, 5.272, 24.067], [1.865, 1.715, 21.994], [4.73, 1.175, 14.721], [9.3, 1.912, 20.81], [1.541, 1.77, 24.065], [0.42, 7.021, 23.776], [5.294, 7.004, 15.571], [6.791, 1.768, 24.074], [6.416, 9.852, 15.74], [6.568, 8.882, 18.332], [0.649, 8.749, 20.268], [8.576, 6.957, 21.455], [5.676, 3.519, 23.782], [6.416, 2.104, 16.734], [1.54, 8.77, 24.064], [0.425, 0.019, 23.775], [0.102, 5.269, 25.591], [5.349, 5.269, 25.594], [7.181, 7.007, 20.065], [2.924, 3.405, 21.529], [9.454, 7.018, 25.168], [8.202, 0.012, 23.588], [5.747, 5.325, 17.999], [3.279, 5.69, 16.74], [3.231, 8.757, 16.583], [8.447, 0.04, 21.505], [2.948, 3.52, 23.584], [9.458, 0.016, 25.168], [8.162, 5.27, 25.542], [8.165, 1.77, 25.543], [5.757, 8.67, 20.235], [2.908, 5.274, 25.538], [8.367, 7.912, 16.344], [8.795, 0.169, 17.258], [6.789, 8.768, 24.072], [2.944, 7.027, 23.582], [0.423, 3.52, 23.776], [2.912, 1.771, 25.537], [4.201, 7.02, 25.167], [5.352, 1.768, 25.594], [3.288, 6.942, 21.468], [1.706, 3.561, 19.877], [8.162, 8.767, 25.544], [5.913, 5.427, 20.077], [1.598, 9.318, 16.745], [7.567, 9.282, 16.916], [10.342, 2.268, 18.384], [1.978, 0.096, 19.811], [9.725, 10.178, 19.74], [4.666, 9.032, 14.718], [5.256, 5.404, 16.283], [4.76, 5.82, 11.105], [5.525, 1.324, 9.718], [6.118, 9.091, 13.139], [0.936, 5.091, 15.206], [1.942, 7.053, 20.019], [0.8, 8.57, 18.094], [1.677, 0.534, 17.079], [6.603, 4.6, 15.48], [9.102, 1.149, 18.846], [4.376, 3.755, 15.582], [3.982, 2.332, 18.986], [0.661, 8.966, 15.206], [9.962, 7.094, 19.988], [3.508, 1.391, 12.834], [2.835, 5.184, 12.288], [1.698, 4.81, 16.672], [4.302, 8.711, 21.739], [1.997, 3.07, 16.953], [0.615, 5.339, 18.028], [5.768, 2.556, 15.235], [4.294, 4.989, 21.237], [6.782, 3.518, 19.971]]}, "structure_after_r2SCAN": {"cell_angstrom": [10.5, 10.5, 31.0], "elements": "O Si Si Si O O O Si O O O Si Si O Si O Si Si Si O Si O O Si O O O Si Si O O O O O Si O O Si O O Si O O O O Si O O Si O O O O Si O Si O O O Si Si O O Si O O O O O O O O Hf O O Hf O O O O Hf O O Hf Hf O Hf O O O Hf O Hf O O O O O Hf O Hf O O O Hf O O Hf O O Hf Hf O O Hf O O O O Hf Hf O O O O Hf O Hf O O Hf O O O Hf O O O Hf O Hf O O Hf Mo Mo O O O Dy Mo O O O O O O O O Mo O O O O Dy O Mo O O O Mo O O", "tags": "11100011111001000110111001011001110001011000001100101011000001110010000121212211121221122211111221212111221211112122221122111122221211222222112111111111111111111111111111111", "positions_angstrom": [[4.718, 3.176, 12.449], [3.393, 6.556, 11.676], [6.627, 7.089, 9.389], [1.159, 3.825, 6.194], [6.919, 7.622, 6.21], [6.469, 1.469, 6.431], [9.814, 4.426, 10.168], [8.169, 4.42, 10.396], [10.152, 8.398, 10.397], [7.594, 3.136, 9.584], [4.559, 10.072, 11.363], [8.874, 3.632, 6.52], [10.361, 4.846, 8.695], [3.795, 3.77, 10.062], [3.841, 4.795, 5.998], [1.033, 4.197, 7.781], [7.846, 0.888, 7.109], [0.373, 1.642, 12.572], [4.256, 0.388, 9.985], [4.77, 3.497, 5.599], [7.999, 2.567, 12.578], [0.336, 1.475, 10.911], [0.97, 8.253, 12.783], [8.081, 8.376, 7.094], [1.217, 0.791, 8.431], [7.823, 4.061, 11.94], [1.856, 8.238, 7.612], [7.152, 1.616, 9.892], [1.461, 0.721, 10.063], [8.982, 2.022, 6.813], [10.392, 9.069, 9.063], [4.066, 7.774, 12.529], [5.937, 8.004, 10.545], [7.148, 2.374, 13.932], [2.26, 1.358, 7.328], [3.602, 4.779, 7.597], [3.718, 9.927, 8.821], [1.139, 8.362, 11.181], [2.317, 4.683, 5.406], [9.547, 2.435, 12.975], [4.094, 4.319, 11.56], [7.567, 8.204, 8.653], [1.594, 2.268, 6.179], [10.159, 4.002, 5.568], [4.715, 6.122, 5.676], [6.066, 3.047, 6.482], [2.232, 7.23, 10.746], [7.581, 1.419, 11.454], [0.318, 7.854, 8.087], [0.245, 6.421, 8.861], [1.74, 9.769, 10.724], [8.157, 9.908, 6.552], [2.79, 9.916, 13.916], [4.162, 3.597, 8.539], [0.253, 0.164, 13.257], [5.322, 8.683, 11.862], [7.372, 3.883, 5.958], [3.384, 2.216, 8.14], [7.768, 0.681, 8.694], [3.17, 9.232, 7.445], [5.41, 7.195, 6.686], [1.765, 2.262, 13.002], [7.477, 5.831, 9.968], [1.222, 9.511, 13.818], [5.585, 6.609, 8.201], [2.811, 0.039, 6.552], [2.976, 1.298, 10.489], [9.612, 7.793, 6.966], [8.996, 4.578, 7.842], [4.389, 8.449, 6.754], [5.712, 3.369, 8.054], [9.869, 8.667, 22.032], [4.459, -0.094, 25.418], [9.739, 4.881, 21.446], [5.931, -0.093, 24.033], [3.409, -0.079, 21.746], [3.166, 8.663, 25.79], [8.451, 6.905, 23.838], [7.48, 0.285, 20.094], [7.327, 8.764, 22.091], [2.23, 1.775, 19.065], [8.454, 3.406, 23.84], [4.923, 10.36, 20.269], [4.459, 3.406, 25.42], [7.043, 5.159, 24.324], [4.634, 1.698, 22.142], [0.923, 5.33, 20.358], [5.926, 6.907, 24.03], [0.36, 1.656, 25.841], [0.359, 8.658, 25.843], [5.87, 1.61, 20.603], [7.277, 5.216, 22.151], [8.434, 3.342, 21.72], [7.254, 1.621, 22.248], [2.048, 5.165, 22.153], [3.206, -0.093, 23.832], [5.607, 8.655, 25.846], [2.063, 8.722, 22.157], [9.711, 3.406, 25.421], [4.908, 6.988, 20.167], [1.792, 5.161, 24.319], [2.104, 1.607, 22.224], [4.849, 1.15, 14.748], [9.534, 1.78, 21.154], [1.796, 1.658, 24.317], [0.675, 6.91, 24.028], [5.496, 6.88, 15.672], [7.046, 1.656, 24.326], [6.508, 9.67, 15.801], [6.44, 8.748, 18.458], [0.85, 8.657, 20.504], [8.778, 6.894, 21.693], [5.931, 3.407, 24.033], [6.518, 1.932, 16.784], [1.795, 8.659, 24.316], [0.68, -0.092, 24.027], [0.358, 5.158, 25.843], [5.604, 5.158, 25.846], [7.428, 6.939, 20.247], [3.213, 3.261, 21.711], [9.709, 6.907, 25.42], [8.457, -0.1, 23.84], [6.038, 5.292, 18.177], [3.59, 5.586, 17.064], [3.286, 8.469, 16.528], [8.729, -0.096, 21.739], [3.204, 3.409, 23.836], [9.714, -0.096, 25.419], [8.417, 5.159, 25.794], [8.42, 1.659, 25.795], [6.015, 8.639, 20.502], [3.164, 5.163, 25.79], [8.451, 7.791, 16.676], [8.649, 0.065, 17.537], [7.044, 8.657, 24.323], [3.199, 6.916, 23.834], [0.678, 3.409, 24.028], [3.167, 1.66, 25.789], [4.456, 6.909, 25.418], [5.608, 1.656, 25.846], [3.529, 6.85, 21.705], [1.773, 3.441, 20.2], [8.417, 8.656, 25.796], [6.153, 5.357, 20.316], [1.775, 9.247, 16.892], [7.55, 9.148, 17.132], [10.642, 1.968, 18.645], [2.159, -0.054, 20.088], [9.938, 10.057, 20.023], [4.801, 8.894, 14.81], [5.486, 5.325, 16.485], [4.744, 5.787, 11.091], [5.549, 1.298, 9.758], [6.149, 9.06, 13.131], [1.309, 4.787, 15.484], [2.186, 6.956, 20.25], [1.017, 8.508, 18.261], [2.174, 0.382, 17.355], [6.788, 4.434, 15.655], [9.229, 1.039, 19.076], [4.54, 3.716, 15.729], [4.032, 2.378, 19.806], [0.741, 9.115, 15.345], [10.187, 6.987, 20.228], [3.613, 1.334, 12.893], [2.835, 5.151, 12.297], [2.038, 4.639, 16.996], [4.566, 8.62, 22.003], [2.395, 2.933, 17.367], [0.921, 5.226, 18.268], [5.899, 2.503, 15.325], [4.534, 4.911, 21.485], [6.941, 3.401, 20.26]]}, "notes_on_the_results": {"known_limit": "Where our DFT code holds a lanthanide's 4f shell in the core, it uses pslibrary's PAW files with an added f projector. That projector was set by agreement with VASP, so a repeat in VASP isn't wholly independent. "}, "run_times": ["melt and quench of 2 cells with the learned potential PET-MAD, 64 runs (173 atoms): 3,286 to 8,444 s each on 4 vCPUs (AMD EPYC, Intel Xeon).", "r²SCAN relaxation in our DFT code, 126 runs (173 atoms): 131 to 970 s each on 16 vCPUs (AMD EPYC, Intel Xeon).", "HSE06 single point in our DFT code, 4 runs (173 atoms): 811 to 1,374 s each on 16 vCPUs (AMD EPYC, Intel Xeon)."]}